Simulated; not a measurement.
{"material": "amorphous Ge₂₃Sb₁₈Si₁₈Se₄₁", "nominal_atomic_percent": {"Ge": 23.0, "Sb": 18.0, "Se": 41.0, "Si": 18.0}, "how_its_cells_were_made": "A learned potential (a NEP) cooled 6 melts of about 100 atoms (starting temperature 1200 K) at 0.7 K/ps, under 0.3 GPa, and another, PET-MAD, annealed them. VASP, in r²SCAN+rVV10 without spin, then relaxed each glass's atoms and volume at 0 K. The melts were cooled under a load, which was chosen to bring six trial glasses near their measured densities. So fast a quench leaves more disorder than a real glass has, and the composition may really crystallise or unmix.", "cell": "Number 2 of 6. One cell's values scatter about the glass's.", "atoms_in_the_cell": {"Ge": 23, "Sb": 18, "Se": 41, "Si": 18}, "structure": {"method": "A learned potential's quench, last relaxed in r²SCAN+rVV10 by our DFT code.", "cubic_cell_side_angstrom": 14.208, "positions_angstrom": {"Ge": [[0.62, 2.24, 9.33], [5.24, 4.47, 1.06], [11.62, 10.67, 8.72], [0.63, 1.54, 3.63], [7.89, 6.08, 6.22], [0.67, 12.78, 11.28], [13.88, 4.31, 5.7], [7.38, 3.95, 2.52], [0.7, 5.27, 3.62], [6.74, 11.1, 5.88], [4.14, 10.06, 3.9], [12.45, 10.74, 3.24], [13.4, 13.2, 13.31], [3.55, 2.9, 1.76], [4.33, 2.72, 4.1], [6.57, 5.81, 4.06], [9.74, 4.61, 3.44], [10.16, 7.04, 2.99], [9.61, 7.92, 0.73], [10.27, 11.74, 6.91], [7.93, 13.62, 12.37], [10.13, 8.69, 4.9], [12.83, 12.54, 1.53]], "Sb": [[7.23, 8.97, 0.16], [2.41, 7.33, 3.32], [12.5, 2.24, 4.7], [0.93, 3.4, 1.73], [7.27, 0.49, 0.69], [8.62, 2.93, 0.12], [12.95, 6.94, 2.78], [4.52, 12.83, 6.32], [4.01, 6.83, 0.98], [1.74, 3.7, 7.29], [2.46, 1.4, 5.64], [0.54, 9.0, 1.77], [10.71, 8.11, 9.18], [5.99, 8.09, 2.62], [8.63, 8.46, 7.14], [12.11, 5.93, 6.84], [12.77, 8.3, 5.29], [9.78, 11.24, 4.3]], "Se": [[5.36, 8.86, 5.85], [5.94, 2.89, 11.34], [6.49, 4.84, 7.76], [5.61, 12.09, 3.85], [9.39, 0.2, 2.27], [2.4, 12.7, 2.04], [9.15, 0.85, 10.56], [11.61, 3.41, 2.51], [3.08, 8.97, 12.68], [3.42, 5.7, 10.53], [6.73, 6.23, 12.6], [4.08, 1.29, 0.04], [9.68, 2.86, 6.87], [4.34, 5.07, 4.77], [10.87, 14.01, 6.75], [13.92, 10.01, 8.4], [11.8, 12.62, 10.14], [11.41, 0.43, 13.11], [2.56, 11.08, 6.23], [13.56, 9.32, 12.11], [9.05, 11.51, 12.17], [2.4, 7.47, 7.21], [0.98, 3.05, 11.57], [4.43, 9.95, 9.38], [0.5, 0.86, 14.07], [2.8, 12.6, 12.51], [6.05, 13.33, 10.87], [0.78, 6.01, 13.43], [8.33, 11.79, 8.57], [12.41, 2.0, 9.32], [10.42, 6.09, 13.59], [7.94, 11.12, 1.49], [6.78, 0.88, 7.5], [9.63, 4.48, 10.62], [6.65, 2.08, 3.9], [11.18, 9.68, 0.34], [0.17, 13.59, 7.5], [3.53, 14.08, 8.92], [8.76, 8.3, 10.92], [13.97, 12.16, 4.6], [0.03, 6.29, 9.75]], "Si": [[8.9, 6.26, 11.91], [9.75, 11.46, 0.13], [6.55, 4.03, 13.28], [0.36, 13.49, 2.84], [2.1, 7.23, 9.45], [1.38, 14.18, 9.36], [0.99, 8.32, 13.41], [1.32, 5.24, 11.32], [9.93, 4.88, 5.83], [7.97, 2.91, 10.32], [3.66, 9.39, 7.3], [0.53, 10.49, 10.49], [7.71, 2.96, 8.01], [12.37, 14.1, 8.45], [2.51, 9.28, 10.47], [10.8, 13.47, 0.78], [7.57, 13.83, 9.25], [2.42, 13.91, 0.09]]}}, "density": {"method": "The volume that VASP's r²SCAN+rVV10 gave after the learned potential's quench.", "known_error": "It was about 4% under the measured density in 32 chalcogenide glasses and films.", "g_per_cm3": 4.4}, "thermal_conductivity": {"method": "Calculated by the harmonic theory of Allen and Feldman, in r²SCAN+rVV10 without spin, by our plane-wave PAW DFT code. That relaxed the cell's atoms again at its volume, to 0.003 eV/Å, and found its force constants by perturbation theory, at 300 eV and Γ. They were interpolated to 4×4×4 wavevectors. The long-ranged forces of the Born charges are left out in this cell, where the filled and empty levels at that k-point, which may be a defect's, lie within 0.5 eV, and the levels there are smeared by 0.05 eV. A mode's diffusivity sums its couplings to the others by the heat flux, and we gave that sum's delta function a Gaussian's standard deviation of 0.46 meV, which is four spacings of the lower half of the modes. The modes have Bose–Einstein statistics, and the structure is frozen at every temperature. Anharmonicity, the long free paths of sound waves, any electrons' heat and a film's interfaces are left out.", "known_error": "It usually reads low, and it failed its check on changes. For about 35 chalcogenide glasses and films at room temperature, it gave a median of about 0.75 of the measured value, and 0.6 to 1.15 for eight in ten. Most bulk selenides read about 0.7, as did Ge₂Sb₂Te₅, the best-measured film, while one laboratory's films and two Te-rich glasses mostly read high. It followed the changes among bulk Ge–Ga–Se glasses, but among like tellurides it did worse than assuming none. Other temperatures are unchecked, and many such glasses soften or crystallise below 600 K.", "at_300_k_w_per_m_k": 0.161, "along_x_y_and_z_at_300_k_w_per_m_k": [0.138, 0.177, 0.169], "by_temperature_w_per_m_k": {"100 K": 0.145, "150 K": 0.154, "200 K": 0.158, "250 K": 0.16, "300 K": 0.161, "400 K": 0.162, "500 K": 0.163, "600 K": 0.163}}, "run_times": ["r²SCAN+rVV10 relaxation, perturbation theory and Allen–Feldman sums in our DFT code (100 atoms): 869 s on 16 vCPUs (AMD EPYC)."]}